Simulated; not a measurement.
{"formula": "FrLiAmO3", "space_group": "Cmcm", "property": "plasma frequency and Fermi velocity", "method": {"name": "r²SCAN", "program": "The DFT code and BoltzTraP2 26.3.1", "known_error": "In our tests on 28 metals, its plasma frequencies missed the measured ones by 13% in the median and were mostly too high, most of all in the magnets Fe and FeSn, at 1.7 and 2.6 times the measured."}, "notes": ["BoltzTraP2 interpolated the bands from 3138 irreducible k-points. The sums over the Fermi surface are at 300 K, without spin–orbit coupling. The plasma frequency is Drude's, unscreened. All electrons are taken to have one mean free path λ, which isn't calculated. Correlations that make electrons heavier are left out.", "In reality an actinide's 5f bands are much changed by spin–orbit coupling and by correlation, which are left out, so these figures are only a rough guide wherever those bands reach the Fermi level.", "These are the figures of the magnetic order that is given, and can change much with that order.", "The remaining notes are on the crystal's structure and ground state.", "Nearly all the compounds of Am and Fr from which the hull is built are copies of like elements' compounds, so a missing competing phase is likelier than usual.", "A partly filled 5f shell has several states in r²SCAN, and a calculation can end in one that is up to 0.1 eV per atom above the lowest, with another gap and another ranking of the magnetic orders. In our tests against measurement, r²SCAN bound trivalent americium too weakly, by about 0.8 eV for each Am atom, and tetravalent by 0.4. So it can make americium divalent where it really isn't.", "The ground state's moments on americium are the spins alone, without the orbital moments that spin–orbit coupling brings. In trivalent americium, the usual kind, the orbital moment cancels the spin, so americium may really have no moment.", "r²SCAN can give a metal moments that are too large, or that the real one lacks, and can choose the wrong order."], "caution": "Some of these results are doubtful; see the notes after them.", "structure": {"cell": {"a": 3.577, "b": 13.296, "c": 8.93}, "sites": [["Fr", "4c", 0, 0.2656, 0.25], ["Li", "4c", 0, 0.5421, 0.25], ["Am", "4a", 0, 0, 0], ["O", "4c", 0, 0.9734, 0.25], ["O", "8f", 0, 0.4033, 0.5503]], "relaxed_in": "r²SCAN", "starting_structure": "a guess, made by putting other elements into another crystal's structure, with its cell estimated from like compounds, by learned potentials and a fit to DFT's volumes"}, "values": {"plasma_frequency_eV": 1.93, "rms_fermi_velocity_1e5_m_per_s": 3.13, "resistivity_times_mean_free_path_1e-16_ohm_m2": 45.6, "lowest_plasma_frequency_eV": 0.09, "highest_plasma_frequency_eV": 2.92, "resistivity_times_mean_free_path_along_best_axis_1e-16_ohm_m2": 20.5, "resistivity_times_mean_free_path_along_worst_axis_1e-16_ohm_m2": null, "spin_polarisation_of_current_percent": 100}, "ground_state": {"method": "r²SCAN", "program": "dft", "energy_above_hull_meV_per_atom": 0, "magnetic_order": "ferromagnetic", "kind_of_order_is_decided_in_this_method": false}, "notes_on_the_results": {"notes": ["The plasma frequency is 2.92 eV along c, 1.63 along a and 0.09 along b, with a root mean square of 1.93.", "The resistivity times λ is 20.5 × 10⁻¹⁶ Ω m² along c, 59.0 along a and 8400 along b, with a harmonic mean of 45.6. A product of over 999 isn't given as a value, since it is only rough, and the k-mesh's noise can make it far too low.", "The mean plasma frequency is 1.93 eV for the majority spin and 0.00 eV for the minority spin, which add in squares. In these sums the two spins have 0.26 and 0.00 states per eV and atom. With one relaxation time, the current's spin polarisation is 100%, in favour of the majority spin.", "A plasma frequency under 0.2 eV may be mostly the k-mesh's noise.", "The remaining notes are on the crystal's structure and ground state.", "The magnetic order is undecided, since the lowest states are too close to rank with confidence.", "r²SCAN puts the filled 5f levels of americium too high and the empty ones too low, which can close a gap, and then makes its magnetic order unreliable. Such salts are usually insulators, so the real crystal may well have a gap."]}, "run_times": {"this_property": ["r²SCAN single point with band energies, 14 runs (12 atoms, 432 k-points, spin-polarised): from 49 s (bands at 320 k-points) to 3.6 min (bands at 628 k-points) on 16 vCPUs, summing to 32 min.", "BoltzTraP2, band interpolation and Boltzmann transport, 5 runs (12 atoms, 4 bands): from 3 s (172 irreducible k-points) to 57 s (3,138 irreducible k-points) on 4 vCPUs (AMD EPYC), summing to 75 s.", "Together these used 8.5 vCPU-hours."]}}